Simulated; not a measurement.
{"material": "amorphous Hf₀.₉Mg₀.₁O₁.₆₃N₀.₁₈ on 4H-SiC", "family": "amorphous insulators on GaN and silicon carbide", "design": {"channel": "4H-SiC", "host": "Hf", "guest": "Mg", "share": 0.1, "nitrogen": 0.1}, "what": "one cell of amorphous Hf₀.₉Mg₀.₁O₁.₆₃N₀.₁₈", "formula": "Hf33Mg4N6O61", "method": "Quenched from the melt with the learned potential PET-MAD, which also gave the vibrations, and relaxed with its cell in r²SCAN (our DFT code). The gap with vibrations is from one snapshot, so its difference from the gap at rest is noisy. A gap is at Γ. It passes over one filled level for every 20 anions, and up to as many empty ones that are spread over fewer than ten atoms. The optical permittivity is from r²SCAN in VASP.", "check_against_measurements": {"summary": "Barriers for holes were compared with 18 photoemission values from three groups, mostly of simple oxides on GaN. A change of insulator within one group's values was 0.63 eV off, against 1.03 eV for predicting no change, but among the metal oxides alone it was hardly better than predicting no change. Barriers for electrons failed the same check (1.6 eV off, no better than no change), and oxynitrides, the interface's own dipole and the other properties are unchecked.", "properties": {"barrier for holes": {"bar": "missed, with an error in a change of 0.63 eV, where 0.5 was allowed and predicting no change gives 1.03", "least_change_taken_as_resolved": "0.65 eV"}}, "failed": {"barrier for electrons": "an error in a change of 1.63 eV, against a bar of 0.50 and 1.60 for predicting no change"}}, "known_limit": "Against 12 measured cases on GaN and SiC, ten of this method's conduction edges were within about 0.8 eV, as often high as low. MgO's was about 3 eV too low, and that of an oxide of Al and Ti 1.5 eV too high. So a change in the barrier for electrons between insulators was no better than predicting none.", "caveats": ["By our own rule, a cell is partly crystallised if its cations' strongest Bragg peak is over half a perfect crystal's. Glassy ones have 0.15 to 0.4 of it, and some lie between.", "The hybrid's gaps of these glasses can miss those of real films by about 2 eV either way. Silica's is 9.9 eV against a measured 8.9 (Afanas'ev and Stesmans, 2000), and MgO's barriers on GaN are 2.3 eV for holes and 0.1 for electrons, against a measured 1.2 and 2.8 (Supardan and colleagues, 2019)."], "quench_ps": 13.8, "partly_crystallised": false, "density_g_cm3": 8.751, "optical_permittivity_zz": 4.281, "gap_ev": {"r2scan": 4.022, "hse06": 4.922, "dielectric_dependent_pbe0": 5.539, "dielectric_dependent_pbe0_with_vibrations": 5.525}, "cations": {"Hf": {"anions_around": 6.333, "median_bond_angstrom": 2.101}, "Mg": {"anions_around": 4.75, "median_bond_angstrom": 2.03}}, "largest_force_left_ev_angstrom": 0.017, "structure_from_learned_potential": {"lattice_angstrom": [[11.003, 0.0, 0.0], [0.0, 11.003, 0.0], [0.0, 0.0, 11.003]], "sites_fractional": [["Hf", 0.6558, 0.8314, 0.3779], ["Hf", 0.3126, 0.1788, 0.091], ["O", 0.4164, 0.3563, 0.6542], ["O", 0.9173, 0.3141, 0.1462], ["O", 0.6146, 0.5163, 0.6229], ["O", 0.2864, 0.6541, 0.5513], ["N", 0.3758, 0.1161, 0.9293], ["Hf", 0.2075, 0.5518, 0.9222], ["O", 0.8369, 0.1941, 0.7004], ["Mg", 0.6891, 0.2983, 0.7419], ["Hf", 0.8761, 0.663, 0.4539], ["O", 0.0587, 0.9537, 0.4449], ["Mg", 0.8796, 0.9869, 0.4683], ["Hf", 0.8648, 0.442, 0.2722], ["Hf", 0.8472, 0.8124, 0.6959], ["Hf", 0.1679, 0.7218, 0.6665], ["O", 0.8199, 0.1489, 0.4403], ["O", 0.709, 0.9261, 0.7553], ["O", 0.9499, 0.8687, 0.8376], ["O", 0.9333, 0.2258, 0.9208], ["O", 0.699, 0.8565, 0.1863], ["Hf", 0.4036, 0.2864, 0.8281], ["Hf", 0.184, 0.9682, 0.3069], ["O", 0.506, 0.8008, 0.4986], ["Hf", 0.5596, 0.8916, 0.6503], ["O", 0.6186, 0.6217, 0.9902], ["O", 0.2292, 0.8551, 0.9217], ["Hf", 0.5663, 0.049, 0.9162], ["O", 0.2074, 0.8967, 0.6682], ["O", 0.511, 0.4621, 0.2153], ["O", 0.2934, 0.6394, 0.7823], ["O", 0.2373, 0.3889, 0.8421], ["O", 0.0226, 0.4491, 0.909], ["O", 0.989, 0.6026, 0.3172], ["Hf", 0.1337, 0.6758, 0.2419], ["O", 0.8094, 0.6625, 0.7953], ["Hf", 0.3868, 0.6974, 0.3987], ["Hf", 0.7326, 0.6757, 0.123], ["O", 0.2629, 0.346, 0.4629], ["O", 0.3727, 0.6003, 0.9956], ["N", 0.8389, 0.5316, 0.1103], ["N", 0.3246, 0.0181, 0.1931], ["Hf", 0.374, 0.4115, 0.3202], ["Hf", 0.9921, 0.156, 0.0909], ["O", 0.8553, 0.8448, 0.3586], ["O", 0.259, 0.2987, 0.2327], ["O", 0.4949, 0.7824, 0.2712], ["Hf", 0.3663, 0.2127, 0.5556], ["O", 0.5263, 0.4426, 0.8454], ["O", 0.1265, 0.65, 0.0639], ["O", 0.4638, 0.5314, 0.4449], ["O", 0.437, 0.941, 0.7814], ["O", 0.0442, 0.1973, 0.5358], ["Hf", 0.9469, 0.5395, 0.7584], ["O", 0.7893, 0.4375, 0.8133], ["Hf", 0.091, 0.2765, 0.8171], ["Hf", 0.1102, 0.0404, 0.597], ["O", 0.6863, 0.2966, 0.5591], ["N", 0.5317, 0.7237, 0.7545], ["O", 0.279, 0.5708, 0.288], ["Hf", 0.5244, 0.4602, 0.0366], ["O", 0.2424, 0.0977, 0.4482], ["O", 0.5005, 0.0807, 0.5741], ["Hf", 0.0513, 0.8139, 0.9777], ["O", 0.5642, 0.1947, 0.8048], ["O", 0.7212, 0.6425, 0.3161], ["O", 0.7449, 0.0709, 0.9384], ["O", 0.1526, 0.2048, 0.0047], ["O", 0.9307, 0.972, 0.6373], ["Hf", 0.4185, 0.7558, 0.8947], ["Hf", 0.8778, 0.0607, 0.817], ["Hf", 0.6291, 0.4367, 0.4545], ["Mg", 0.417, 0.5396, 0.6352], ["O", 0.506, 0.8788, 0.0028], ["O", 0.0861, 0.1198, 0.2475], ["O", 0.8791, 0.7716, 0.0621], ["O", 0.4987, 0.2845, 0.4131], ["N", 0.2637, 0.1681, 0.706], ["O", 0.2392, 0.7946, 0.3458], ["O", 0.7437, 0.7463, 0.5482], ["O", 0.9883, 0.3522, 0.3785], ["O", 0.717, 0.343, 0.3069], ["Hf", 0.6348, 0.1324, 0.4571], ["Hf", 0.1354, 0.25, 0.3761], ["Hf", 0.6411, 0.5803, 0.7889], ["Hf", 0.4926, 0.9492, 0.1765], ["O", 0.6743, 0.3432, 0.0341], ["O", 0.8353, 0.0875, 0.1803], ["O", 0.6922, 0.9614, 0.5147], ["O", 0.3957, 0.3338, 0.0191], ["N", 0.9857, 0.6768, 0.6092], ["O", 0.0693, 0.8501, 0.196], ["Hf", 0.8839, 0.2897, 0.5405], ["Hf", 0.2707, 0.0163, 0.8229], ["O", 0.0769, 0.6611, 0.8332], ["O", 0.5883, 0.0159, 0.3216], ["Hf", 0.8459, 0.3953, 0.9911], ["O", 0.9906, 0.985, 0.0299], ["Hf", 0.8763, 0.9133, 0.1816], ["Mg", 0.6963, 0.2056, 0.1561], ["O", 0.0707, 0.0865, 0.7904], ["O", 0.5559, 0.1062, 0.0947], ["O", 0.8215, 0.4835, 0.4745], ["O", 0.0024, 0.382, 0.6795]]}, "structure_after_r2scan": {"lattice_angstrom": [[10.922, 0.075, 0.18], [0.075, 10.919, 0.077], [0.18, 0.077, 11.218]], "sites_fractional": [["Hf", 0.6555, 0.8327, 0.3781], ["Hf", 0.3268, 0.1701, 0.0896], ["O", 0.418, 0.3604, 0.6531], ["O", 0.935, 0.3215, 0.1445], ["O", 0.616, 0.5243, 0.6296], ["O", 0.2886, 0.6573, 0.5539], ["N", 0.3765, 0.1128, 0.9203], ["Hf", 0.205, 0.5517, 0.9208], ["O", 0.839, 0.2038, 0.7057], ["Mg", 0.6849, 0.308, 0.7439], ["Hf", 0.8796, 0.6638, 0.462], ["O", 0.0583, 0.9481, 0.4531], ["Mg", 0.8776, 0.9869, 0.4714], ["Hf", 0.8747, 0.4463, 0.2717], ["Hf", 0.8389, 0.82, 0.6986], ["Hf", 0.1671, 0.7249, 0.6677], ["O", 0.8199, 0.1516, 0.4417], ["O", 0.6919, 0.9329, 0.7567], ["O", 0.9362, 0.8749, 0.841], ["O", 0.9348, 0.223, 0.927], ["O", 0.6997, 0.8585, 0.1859], ["Hf", 0.4055, 0.2855, 0.8259], ["Hf", 0.1826, 0.9646, 0.31], ["O", 0.5038, 0.7991, 0.4965], ["Hf", 0.5518, 0.8926, 0.644], ["O", 0.624, 0.6158, 0.9909], ["O", 0.2243, 0.8526, 0.9187], ["Hf", 0.5578, 0.0362, 0.8996], ["O", 0.2066, 0.8993, 0.6726], ["O", 0.5112, 0.4636, 0.2053], ["O", 0.29, 0.638, 0.78], ["O", 0.2383, 0.3883, 0.8449], ["O", 0.0221, 0.4505, 0.9055], ["O", 0.9922, 0.604, 0.32], ["Hf", 0.1372, 0.6756, 0.2397], ["O", 0.8074, 0.6677, 0.7964], ["Hf", 0.3864, 0.6937, 0.3978], ["Hf", 0.725, 0.6737, 0.129], ["O", 0.2624, 0.3464, 0.4603], ["O", 0.3714, 0.5985, 0.9879], ["N", 0.8374, 0.5327, 0.1131], ["N", 0.3255, 0.0085, 0.1935], ["Hf", 0.3821, 0.408, 0.3196], ["Hf", 0.003, 0.1561, 0.0935], ["O", 0.8531, 0.8506, 0.3591], ["O", 0.2729, 0.29, 0.234], ["O", 0.4996, 0.7756, 0.2714], ["Hf", 0.3628, 0.2189, 0.5581], ["O", 0.5353, 0.4355, 0.8428], ["O", 0.126, 0.6495, 0.0645], ["O", 0.4668, 0.5289, 0.4428], ["O", 0.4277, 0.9409, 0.7774], ["O", 0.0437, 0.1981, 0.5352], ["Hf", 0.9459, 0.5418, 0.7571], ["O", 0.7923, 0.4407, 0.8178], ["Hf", 0.0925, 0.2801, 0.8106], ["Hf", 0.1075, 0.0394, 0.5962], ["O", 0.6832, 0.2947, 0.5637], ["N", 0.5268, 0.726, 0.7548], ["O", 0.2819, 0.568, 0.2908], ["Hf", 0.528, 0.4539, 0.0324], ["O", 0.2421, 0.0951, 0.4507], ["O", 0.4942, 0.0814, 0.5699], ["Hf", 0.0413, 0.8097, 0.9714], ["O", 0.5663, 0.1894, 0.7981], ["O", 0.7246, 0.6467, 0.3234], ["O", 0.7364, 0.0704, 0.9426], ["O", 0.1632, 0.1912, 0.0039], ["O", 0.9247, 0.9778, 0.6405], ["Hf", 0.408, 0.7599, 0.8922], ["Hf", 0.8757, 0.0685, 0.8199], ["Hf", 0.6339, 0.4426, 0.4676], ["Mg", 0.4194, 0.5471, 0.6399], ["O", 0.5018, 0.8711, 0.0011], ["O", 0.0859, 0.1185, 0.2517], ["O", 0.8794, 0.768, 0.0682], ["O", 0.5016, 0.2835, 0.4134], ["N", 0.2577, 0.1765, 0.7093], ["O", 0.2391, 0.7903, 0.3453], ["O", 0.7456, 0.752, 0.5539], ["O", 0.9917, 0.3512, 0.379], ["O", 0.7256, 0.3671, 0.3258], ["Hf", 0.6317, 0.1349, 0.4506], ["Hf", 0.1404, 0.2477, 0.3753], ["Hf", 0.6409, 0.5846, 0.7935], ["Hf", 0.496, 0.9413, 0.1747], ["O", 0.6801, 0.3353, 0.0309], ["O", 0.8379, 0.0882, 0.1739], ["O", 0.6883, 0.9637, 0.513], ["O", 0.3993, 0.3296, 0.0131], ["N", 0.9856, 0.6838, 0.6131], ["O", 0.0677, 0.8501, 0.2082], ["Hf", 0.8824, 0.2913, 0.5386], ["Hf", 0.2585, 0.0219, 0.8266], ["O", 0.0719, 0.6644, 0.8338], ["O", 0.5857, 0.0145, 0.3195], ["Hf", 0.8513, 0.3982, 0.9947], ["O", 0.998, 0.9807, 0.0335], ["Hf", 0.8794, 0.9114, 0.1837], ["Mg", 0.7002, 0.1651, 0.0916], ["O", 0.0666, 0.0871, 0.789], ["O", 0.5365, 0.1011, 0.0831], ["O", 0.8288, 0.4885, 0.4947], ["O", 0.0099, 0.3853, 0.6804]]}, "run_times": ["r²SCAN and HSE06 on the channel's crystal in our DFT code (8 atoms): 8 s on 16 vCPUs (Intel Xeon).", "melt, quench and vibrations of the glass with PET-MAD, 6 runs (104 atoms): 2,683 to 4,597 s each on 4 vCPUs (AMD EPYC).", "r²SCAN relaxation of the glass in our DFT code, 6 runs (104 atoms): 285 to 1,896 s each on 16 vCPUs (Intel Xeon).", "levels of the glass in our DFT code, once with HSE06 and twice with dielectric-dependent PBE0, 6 runs (104 atoms): 720 to 945 s each on 16 vCPUs (Intel Xeon).", "melt and quench of the insulator on the channel with PET-MAD, 10 runs (275 atoms): 876 to 2,430 s each on 16 vCPUs (AMD EPYC, Intel Xeon).", "r²SCAN relaxation of the stack in our DFT code, 10 runs (371 atoms): 260 to 556 s each on 16 vCPUs (Intel Xeon)."]}